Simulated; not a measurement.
{"formula": "KAuSe3", "space_group": "C2/c", "property": "relaxed structure and formation energy", "method": {"name": "r²SCAN+rVV10", "program": "dft"}, "notes": ["The values with spin–orbit coupling rest on a further run, with no atom moved. All the others leave it out.", "The hull is built from a list of measured and predicted phases of these elements, in the same method. Most of those were relaxed by a learned potential and then loosely by DFT, which in a few left the potential's cell as it was.", "In our tests the cohesive energies of 22 transition metals missed by 0.4 eV per atom on average, and a compound carries its elements' errors in proportion.", "A label such as Se1 counts that element's sites, in the structure's order.", "The formation energy is relative to bcc K, fcc Au and trigonal Se.", "Our list of phases has no other structure of this formula, so none was compared.", "The gap in r²SCAN+rVV10 is typically 20 to 30% too narrow, by our tests."], "structure": {"cell": {"a": 6.586, "b": 11.648, "c": 7.527, "beta": 102.12}, "sites": [["K", "4e", 0, 0.1629, 0.25], ["Au", "4e", 0, 0.4404, 0.25], ["Se", "4e", 0, 0.7994, 0.25], ["Se", "8f", 0.2547, 0.4262, 0.0611]], "relaxed_in": "r²SCAN+rVV10", "before_relaxation": {"source": "a calculated one, made by putting other elements into a structure from the Materials Project or the Crystallography Open Database and relaxing it with the learned potential PET-OMat", "space_group": "C2/c", "cell": {"a": 6.84, "b": 12.703, "c": 7.412, "beta": 106.01}, "sites": [["K", "4e", 0, 0.1465, 0.25], ["Au", "4e", 0, 0.42, 0.25], ["Se", "4e", 0, 0.798, 0.25], ["Se", "8f", 0.2413, 0.4154, 0.0616]]}}, "values": {"formation_energy_eV_per_atom": -0.499, "energy_above_hull_meV_per_atom": 47, "cohesive_energy_eV_per_atom": 3.07, "band_gap_eV": 1.34, "gap_is_direct": false, "least_direct_gap_eV": 1.54, "density_g_per_cm3": 5.56, "volume_Å3_per_atom": 28.23, "magnetic_order": "none", "formation_energy_with_spin_orbit_eV_per_atom": -0.492, "band_gap_with_spin_orbit_eV": 1.32, "least_direct_gap_with_spin_orbit_eV": 1.5, "dimensions_of_bonding": 3, "is_polar": false, "nearest_neighbours_Å": {"Au–Se": 2.42, "Se–Se": 2.42, "K–Au": 3.23}, "neighbours": {"K": "1 Au at 3.23 Å and 8 Se at 3.28 to 3.79 Å [2 more Se at 3.90 Å]", "Au": "4 Se (2 at 2.42 and 2 at 3.01 Å, the nearest two 172° apart) and 1 K at 3.23 Å [AuSe₄, with angles of 85, 99, 118 and 172°]", "Se1": "2 Se at 2.42 Å (105° apart) and 4 K (2 at 3.66 and 2 at 3.79 Å)", "Se2": "1 Se at 2.42 Å, 2 Au at 2.42 and 3.01 Å and 2 K at 3.28 and 3.36 Å"}, "lowest_mixture_of_other_formulas": [{"formula": "KAuSe2", "space_group": "P4/mbm", "share_of_atoms": 0.8, "formation_energy_eV_per_atom": -0.683, "structure_is_from": "the Materials Project"}, {"formula": "Se", "share_of_atoms": 0.2}], "energy_above_that_mixture_meV_per_atom": 47}, "notes_on_the_results": {"notes": ["DFT reaches this structure both by itself and after a learned potential has taken the relaxation's first steps. No distortion of lower symmetry was looked for, except any that an order of spins or orbitals brings, so the crystal may be unstable against one.", "Through its 4 Se, Au shares edges with 2 Au. That count leaves out K.", "No moments survive from a start with parallel spins.", "The band gap is indirect, from a point near k = (0.62, 0, −0.01) to the zone-boundary point k = (0, 1, 0). The least direct gap lies at a point near k = (0.42, 0.59, −0.07). Here k is in the reciprocal axes of the conventional cell."], "on_the_method": {"known_error": "On compounds with a large volume per atom in our tests, it missed measured formation enthalpies by 0.06 eV per atom and volumes by 1.7% on average. Its competing phases and elements may have used any of our builds. Put on one zero, their energies agreed within 0.13 meV per atom in nine of ten, but about one magnetic run in fifty ended in another state."}}, "run_times": {"relaxation_and_ground_state": ["The learned potential PET-MAD, first guess at the structure, which DFT may not use (10 atoms): 9 s on 4 vCPUs (AMD EPYC).", "r²SCAN+rVV10 single point, 3 runs (10 atoms): from 7 s (3×3×3 k-mesh) to 20 s (40 k-points, spin-polarised) on 4 vCPUs (Intel Xeon), summing to 44 s.", "r²SCAN+rVV10 single point (10 atoms, 180 k-points): 11 s on 16 vCPUs (Intel Xeon).", "r²SCAN+rVV10 relaxation (10 atoms, 30 k-points, 9 steps): 11 s on 16 vCPUs (Intel Xeon).", "r²SCAN+rVV10 relaxation, 2 runs (10 atoms, 3×3×3 k-mesh): 14 s (2 steps) and 20 s (7 steps) on 4 vCPUs (Intel Xeon).", "r²SCAN+rVV10 single point with band energies, 2 runs (10 atoms, 36 k-points): 13 s (bands at 93 k-points) and 15 s (bands at 64 k-points) on 16 vCPUs (Intel Xeon).", "r²SCAN+rVV10 single point with band energies (10 atoms, 36 k-points, bands at 15 k-points): 15 s on 4 vCPUs (Intel Xeon).", "r²SCAN+rVV10+SOC single point with band energies (10 atoms, 3×3×3 k-mesh, bands at 14 k-points): 19 s on 16 vCPUs (Intel Xeon).", "Together these used 25 vCPU-minutes."]}}